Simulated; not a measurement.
{"formula": "Sc3Co2Ni", "space_group": "P4/mmm", "property": "magnetocrystalline anisotropy and orbital moments", "method": {"name": "r²SCAN with spin–orbit coupling, in the projected form, by second variation, summed by tetrahedra", "program": "dft", "known_error": "On 20 ferromagnetic metals in our tests, given their measured structures and orders, it had the measured easy direction for 16 and the anisotropy constant within a factor of two for 10, but another order can reverse its sign. r²SCAN has no unique form for spins that can tilt. On 60 random magnets with small cells, in the DFT code but with smearing, older PAW data and coarser k-meshes, the spin–orbit part in its multicollinear form, which we trust less, differed from the projected form's by a median of 21%, and had the other sign for 6. In the projected form, second variation came within 10% of self-consistent runs for 56 of the 58 of those that had both."}, "notes": ["The anisotropy is for 0 K, and includes the dipolar energy. We haven't tested the orbital moments against measurements.", "An element's sites are numbered as they come in the structure.", "The remaining notes are on the crystal's structure and ground state.", "r²SCAN can give a metal moments that are too large, or that the real one lacks, and can choose the wrong order."], "values": {"anisotropy_constant_MJ_per_m3": -0.06, "anisotropy_energy_meV_per_magnetic_atom": -0.017, "easy_plane_at_right_angles_to": "c", "direction_is_clear_of_the_k_point_error": true, "spin_magnetisation_T": 0.11, "orbital_moments_μB": {"spins along c": {"Sc1": -0.01, "Sc2": -0.006, "Co": 0.041, "Ni": 0.01}, "spins along a": {"Sc1": -0.009, "Sc2": -0.006, "Co": 0.042, "Ni": 0.017}}}, "structure": {"cell": {"a": 3.153, "c": 9.383}, "sites": [["Sc", "1a", 0, 0, 0], ["Sc", "2g", 0, 0, 0.3309], ["Co", "2h", 0.5, 0.5, 0.1698], ["Ni", "1d", 0.5, 0.5, 0.5]], "relaxed_in": "r²SCAN", "starting_structure": "a calculated one from the Alexandria database"}, "ground_state": {"method": "r²SCAN", "program": "dft", "energy_above_hull_meV_per_atom": 0, "magnetic_order": "ferromagnetic"}, "notes_on_the_results": {"notes": ["Spin–orbit coupling is added to the collinear state by second variation. In r²SCAN the spin moments within atomic spheres are Sc1 −0.36, Sc2 −0.22, Co 1.24, Ni 0.26 μB. The magnetic atoms are taken to be those of Co.", "The spins lie in the plane at right angles to c. Along c they cost 0.0175 meV per magnetic atom more, so K = −0.060 MJ/m³, to within about 0.003 from the k-points and how they are summed.", "In meV per magnetic atom, the energy along a less that along c is made of −0.0160 from spin–orbit coupling in second variation with smearing, −0.0003 from removing the smearing and −0.0012 from the dipolar fields between the atoms (without a sample's shape). Half the change in each element's spin–orbit energy is Sc +0.0019, Co −0.0219, Ni +0.0040. That splits what two elements cause together equally between them, and would add up to the first part if second order were exact.", "Orbital moments are means over a site's atoms, projected on orthogonalised (Löwdin) atomic orbitals, in second variation, and positive where parallel to the atom's spin.", "The anisotropy field 2|K|/M would be 1.35 T, but no field, magnetic hardness or energy product is given as a value where μ₀M is under 0.2 T.", "The dipolar part is summed over the spin density of the run without spin–orbit coupling. It leaves out each atom's field on itself, taking an atom to be all the points that lie nearest to it. With touching spheres as the atoms, it would be −0.0010 meV per magnetic atom, in place of −0.0012.", "In its projected form, r²SCAN sees the spin density only along the direction that is being tested, so a tilt of the spins away from that direction has no exchange field.", "The finest k-mesh has 3,456 points. The directions' energies are summed on it by tetrahedra, which have no smearing but converge more slowly with the k-mesh. The density, the spin and orbital moments and the elements' shares have a Gaussian smearing of 0.1 eV. The PAW data and the cutoff, of 561 eV, are the defaults of the DFT code."]}, "run_times": {"this_property": ["r²SCAN single point (6 atoms, 432 k-points, spin-polarised): 18 s on 4 vCPUs (Intel Xeon).", "NumPy and SciPy, dipolar sum over the spin density: 4 s on 4 vCPUs (Intel Xeon).", "r²SCAN single point with force-theorem magnetic anisotropy, continued from the converged state (6 atoms, 432 k-points, 3,456-point k-mesh for the non-self-consistent bands, spin-polarised): 2.0 min on 4 vCPUs (Intel Xeon).", "Together these used 9.5 vCPU-minutes."]}}